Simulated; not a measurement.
{"formula": "CrGe", "space_group": "P2_13", "property": "dilute substitutional solute", "of": {"solute": "Zr"}, "method": {"name": "r²SCAN supercell, relaxed in a fixed cell and corrected for its strain", "program": "dft", "known_error": "In pure non-magnetic metals, plain r²SCAN missed 22 measured heats of solution by 0.13 eV on average and up to 0.5, 32 changes of volume by 0.6 Å³ and up to 3.8, with transition metals' the worst, and 18 bindings with a vacancy by 0.07 eV and up to 0.2, and all three heats at saturation were 0.3 to 0.7 eV too high; no compound was checked; no magnet was checked in this functional."}, "notes": ["One atom of Zr took the place of one of Cr or Ge in an antiferromagnetic supercell of 64 atoms that repeats every 9.8 Å, and the atoms were relaxed in the fixed cell. Each of two unlike sites was calculated.", "The remaining notes are on the crystal's structure and ground state.", "r²SCAN puts the magnetic metals Cr, Fe and Co too low in energy beside many of their compounds, so one that has been made can seem unstable, most of all where that element is among its competing phases.", "A non-collinear magnetic order, of which none was calculated, may be lower.", "r²SCAN can give a metal moments that are too large, or that the real one lacks, and can choose the wrong order.", "r²SCAN's large moments on Cr made several metals' volumes over 5% too large in our tests."], "caution": "The crystal's structure or ground state is in some doubt; see the notes after the results.", "structure": {"cell": {"a": 4.895}, "sites": [["Cr", "4a", 0.1128, 0.1128, 0.1128], ["Ge", "4a", 0.4039, 0.4039, 0.4039]], "relaxed_in": "r²SCAN", "starting_structure": "a calculated one from the Materials Project"}, "values": {"replaces": "Cr", "heat_of_solution_from_its_element_eV": -0.83, "chemical_potential_of_the_replaced_atom_for_that_heat_from_its_element_eV": -0.02, "heat_of_solution_at_saturation_eV": 1.08, "change_of_volume_Å3_per_solute_atom": 13.5, "solute_moment_μB": 0.1}, "ground_state": {"method": "r²SCAN", "program": "dft", "energy_above_hull_meV_per_atom": 69, "magnetic_order": "antiferromagnetic"}, "notes_on_the_results": {"notes": ["Its heat of solution on Cr is −0.83 eV, counted from ω-Zr (space group P6/mmm, lower in r²SCAN than its usual form), so dissolving it gives off heat. By these energies the host lies above a mixture of other phases, and so can't grow in equilibrium. The conditions that those would set stand in for its growth, with a chemical potential, counted from the element at 0 K, of −0.02 eV for Cr. The heat would be −0.07 eV on Ge. At saturation the heat on Cr is 1.08 eV, with chemical potentials, counted from the elements at 0 K, of −1.91 eV for Zr and −0.02 eV for Cr, in equilibrium with elemental Ge, solid Cr₅Ge₃ from the Materials Project and solid ZrCrGe₂ from the Materials Project. The higher the heat at saturation, the less dissolves. The host lies 69 meV per atom above its competing phases of other formulas, and is taken as level with them for the chemical potentials, which is a convention: setting them by the host and some of those phases could move a heat by many times that much.", "With the Zr on Cr, relaxing moves the nearest atoms: 7 Ge by 0.11 Å outwards on average; 2 Cr by 0.02 Å outwards on average. The Zr ends 0.09 Å off the site, and as nearest neighbours has 7 Ge at 2.62 to 2.83 Å and 6 Cr at 2.95 to 3.14 Å. By the cell's stress and the host's bulk modulus, each atom of Zr would swell the crystal by 13.5 Å³, or 92% of a mean atom's volume. For the fixed cell's strain, 0.03 eV has been taken off its energy there. For a large misfit, larger cells changed the heats by up to 0.2 eV in our three tests, and may change them by more. The Zr has a moment of 0.10 μB. A real solute's may fluctuate or be screened, which this calculation can't show, and its size and heat depend on it. The cell has a net moment of 1.25 μB, against the solute's.", "On Ge the Zr would change the volume by +11.4 Å³, has next to no moment, and has 7 Cr at 2.72 to 2.84 Å and 6 Ge at 2.87 to 2.98 Å.", "No site between the atoms was calculated. Each cell was relaxed again after the Zr had been pushed 0.3 Å off its place, so that no symmetry could hold it. That gained no more than 0.02 eV. A lower form may still have been missed. Zero-point motion and the entropy of vibrations are left out.", "The remaining notes are on the crystal's structure and ground state.", "In its magnetic order, a distortion strains the crystal by up to 0.4% and shifts atoms by up to 0.07 Å, which is averaged out in the structure that is given."]}, "run_times": {"this_property": ["Choice of a supercell: 3 s on 16 vCPUs (Intel Xeon).", "r²SCAN single point (8 atoms, 1,536 k-points, spin-polarised): 58 s on 16 vCPUs (AMD EPYC).", "r²SCAN single point, 8 runs (spin-polarised): from 46 s (8 atoms, 1,536 k-points) to 14 min (64 atoms, 192 k-points) on 16 vCPUs (AMD EPYC), summing to 37 min.", "r²SCAN relaxation in a fixed cell, 6 runs (64 atoms, 3×3×3 k-mesh, spin-polarised): from 4.0 min (5 steps) to 5.4 min (6 steps) on 16 vCPUs (AMD EPYC), summing to 28 min.", "Together these used 18 vCPU-hours.", "Its runs, timed or not, include those on the perfect crystal, but not any shared ones behind its elements' energies and its competing phases."]}}